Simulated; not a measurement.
{"material": "CoAs on Si(001)", "family": "metallic compounds on silicon and germanium", "design": {"semiconductor": "Si", "face": "(001)", "contact": "CoAs"}, "name": "CoAs on Si(001)", "semiconductor": "Si", "semiconductor_face": "(001)", "contact": "CoAs", "contact_structure": "relaxed from COD 9007662", "contact_space_group": "Pnma", "spin": "parallel moments", "terminating_element": null, "segregated_element": null, "method": "Periodic cells of alternating semiconductor and contact, each with two interfaces and its own orientation of the contact, which takes the strain. The learned potential PET-MAD chose each cell's endings and arrangement. Our DFT code then relaxed all but the semiconductor's middle in r²SCAN (PAW, 480 eV). A barrier joins r²SCAN's Fermi level to the bulk's HSE06 band edges through the electrostatic potential in that middle, with spin–orbit coupling in the valence edge. It and the interface energy are means of the cell's two interfaces. The interface energy is against the bulk semiconductor and the strained contact, whose strain energy is the learned potential's, at the chemical potentials given, which are in the middle of any range that is left free, and against the pure element for any added atoms. That with no reservoir has each cell at the potentials that favour it least, of those that the two crystals allow. A relaxation has settled once its forces are under 0.12 eV/Å and the next step promises under 0.03 eV, or once they are under 0.35 eV/Å and two steps have gained under 0.03 eV.", "check_against_measurements": {"summary": "This method failed its comparison with measurements on such contacts. Against published barriers of 12 compound contacts on Si and Ge, half of them sputtered nitrides and most with one reading, it was 0.30 eV off (root mean square). The difference between two contacts was 0.36 eV off, which is worse than the 0.26 eV of predicting none, and had the right sign in only 7 of 18 pairs that differ by 0.2 eV or more. Three of the nitrides, including the worst miss, had an amorphous layer at the interface, which the calculation lacks, but it fails without them too. SiGe and interface energies are unchecked. So these values are this method's, and aren't known to be a real contact's.", "properties": {}}, "notes": ["arsenic's chemical potential is against its layers as r²SCAN relaxed them, which lie much further apart than in grey arsenic", "every interface is clean and at 0 K; the search lets the outer 3 to 4 Å of each crystal mix, which for a reactive metal can take up most or all of the contact, as that may be only 11 Å thick", "the search is short and can miss the lowest arrangement, and the barriers have no image lowering or band bending", "the k-mesh is shifted to leave out the zone's centre, so states at a band's very edge aren't sampled; a negative barrier means that the Fermi level lies in the band, and its size is rough", "VASP supplied the band edges' small steps from the k-mesh to the true extrema, and the spin–orbit shift", "the learned potential has no spin; in r²SCAN the moments were set parallel and no other order was tried, though the real crystal may be antiferromagnetic or nonmagnetic"], "electron_barrier_eV": 0.64, "hole_barrier_eV": 0.48, "hse06_band_gap_eV": 1.12, "interface_energy_J_per_m2": 0.98, "interface_energy_with_no_reservoir_J_per_m2": 1.13, "values_are": "means over the cells", "cells_without_a_result": 0, "barrier_standard_error_eV": 0.1, "barrier_standard_error_is": "from these cells' scatter", "chemical_potentials_against_the_elements_eV": {"Si": 0.0, "Co": -0.2, "As": -0.2}, "cells": [{"contact_face": "(001)", "contact_strains_percent": [-0.4, -1.1], "area_angstrom2": 88.8, "formula": "As40Co52Si109", "electron_barrier_eV": 0.52, "hole_barrier_eV": 0.59, "interface_energy_J_per_m2": 1.04, "k_mesh": [4, 4, 1], "largest_force_eV_per_angstrom": 0.063, "relaxation_settled": true, "thickest_mixed_layer_angstrom": 1.3, "contact_atoms": 92, "contact_atoms_over_3.6_angstrom_from_the_semiconductors": 50, "structure_from_the_learned_potential": {"lattice_angstrom": [[3.846, 7.693, 0.0], [-7.693, 7.693, 0.0], [-3.062, -0.926, 37.083]], "species": ["Co", "Co", "Co", "Co", "Co", "As", "As", "As", "As", "As", "As", "As", "As", "As", "As", "Co", "Co", "Co", "Co", "Co", "Co", "Co", "Co", "Co", "Co", "Si", "Si", "Si", "Si", "Si", "Co", "Si", "Si", "Si", "Si", "Si", "Si", "Si", "Si", "Si", "Si", "Si", "Si", "Si", "Si", "Si", "Si", "Si", "Si", "Si", "Si", "Si", "Si", "Si", "Si", "Si", "Si", "Si", "Si", "Si", "Si", "Si", "Si", "Si", "Si", "Si", "Si", "Si", "Si", "Si", "Si", "Si", "Si", "Si", "Si", "Si", "Si", "Si", "Si", "Si", "Si", "Si", "Si", "Si", "Si", "Si", "Si", "Si", "Si", "Si", "Si", "Si", "Si", "Si", "Si", "Si", "Si", "Si", "Si", "Si", "Si", "Si", "Si", "Si", "Si", "Si", "Si", "Si", "Si", "Si", "Si", "Si", "Si", "Si", "Si", "Si", "Si", "Si", "Si", "Si", "Si", "Si", "Si", "Si", "Si", "Si", "Si", "Co", "Si", "Si", "Si", "Si", "Si", "Si", "Si", "Si", "Co", "Co", "Co", "Co", "Co", "Co", "Co", "Co", "Co", "Co", "As", "As", "As", "As", "As", "As", "As", "As", "As", "As", "Co", "Co", "Co", "Co", "Co", "Co", "Co", "Co", "Co", "Co", "As", "As", "As", "As", "As", "As", "As", "As", "As", "As", "Co", "Co", "Co", "Co", "Co", "Co", "Co", "Co", "Co", "Co", "As", "As", "As", "As", "As", "As", "As", "As", "As", "As", "Co", "Co", "Co", "Co", "Co"], "cartesian_positions_angstrom": [[1.5, 7.282, -15.596], [-3.816, 10.367, -15.55], [-0.871, 11.896, -15.553], [-6.993, 8.783, -15.475], [-1.561, 5.732, -15.463], [-1.566, 9.738, -14.767], [-4.762, 8.247, -14.74], [-2.539, 3.688, -14.722], [-4.006, 14.343, -14.69], [0.626, 5.245, -14.666], [-0.039, 2.531, -13.775], [-5.312, 5.502, -13.704], [-2.151, 7.132, -13.683], [-4.452, 11.308, -13.585], [1.001, 8.206, -13.563], [-2.238, 11.098, -13.106], [-5.738, 9.384, -12.928], [-2.732, 5.078, -12.708], [3.215, 8.127, -12.7], [-2.193, 2.559, -12.689], [-4.207, 7.267, -12.646], [1.279, 4.226, -12.639], [-3.803, 13.28, -12.563], [-0.914, 8.971, -12.548], [-0.23, 6.324, -12.434], [-3.345, 9.317, -12.009], [1.966, 6.39, -11.881], [-6.347, 7.495, -11.854], [-0.878, 4.156, -11.755], [-0.379, 11.222, -11.771], [-5.499, 5.584, -11.146], [1.173, 2.541, -10.968], [-1.007, 1.763, -10.893], [-1.396, 7.552, -10.888], [-3.36, 5.994, -10.712], [-3.738, 12.6, -10.37], [0.041, 5.666, -10.187], [-0.237, 9.537, -10.154], [-3.716, 10.253, -9.918], [-5.666, 5.723, -8.974], [2.086, 5.697, -8.959], [1.741, 9.504, -8.884], [-1.934, 5.802, -8.832], [-5.67, 9.711, -8.848], [-1.928, 9.704, -8.612], [-5.785, 7.677, -7.624], [-1.937, 3.801, -7.551], [1.932, 7.608, -7.536], [1.919, 3.874, -7.457], [-1.971, 7.689, -7.42], [-1.848, 11.657, -7.393], [3.859, 7.687, -6.168], [-0.023, 3.847, -6.139], [0.006, 7.669, -6.129], [0.061, 11.549, -6.084], [-3.913, 7.69, -6.127], [-3.83, 11.564, -6.107], [0.0, 1.923, -4.76], [0.0, 5.77, -4.76], [0.0, 9.616, -4.76], [-3.846, 5.77, -4.76], [-3.846, 9.616, -4.76], [-3.846, 13.462, -4.76], [-1.923, 13.462, -3.4], [-5.77, 9.616, -3.4], [1.923, 5.77, -3.4], [1.923, 9.616, -3.4], [-1.923, 5.77, -3.4], [-1.923, 9.616, -3.4], [-5.77, 7.693, -2.04], [-5.77, 11.539, -2.04], [1.923, 7.693, -2.04], [-1.923, 3.846, -2.04], [-1.923, 7.693, -2.04], [-1.923, 11.539, -2.04], [0.0, 11.539, -0.68], [-3.846, 7.693, -0.68], [-3.846, 11.539, -0.68], [3.846, 7.693, -0.68], [0.0, 3.846, -0.68], [0.0, 7.693, -0.68], [-3.846, 5.77, 0.68], [-3.846, 9.616, 0.68], [-3.846, 13.462, 0.68], [0.0, 1.923, 0.68], [0.0, 5.77, 0.68], [0.0, 9.616, 0.68], [1.923, 9.616, 2.04], [-1.923, 5.77, 2.04], [-1.923, 9.616, 2.04], [-1.923, 13.462, 2.04], [-5.77, 9.616, 2.04], [1.923, 5.77, 2.04], [-1.923, 3.846, 3.4], [-1.923, 7.693, 3.4], [-1.923, 11.539, 3.4], [-5.77, 7.693, 3.4], [-5.77, 11.539, 3.4], [1.923, 7.693, 3.4], [3.846, 7.693, 4.76], [0.0, 3.846, 4.76], [0.0, 7.693, 4.76], [0.0, 11.539, 4.76], [-3.846, 7.693, 4.76], [-3.846, 11.539, 4.76], [-0.041, 1.92, 6.085], [-0.013, 5.785, 6.14], [-0.021, 9.598, 6.135], [-3.89, 5.789, 6.158], [-3.822, 9.595, 6.103], [-3.764, 13.47, 6.13], [-5.787, 9.515, 7.355], [1.99, 5.757, 7.401], [1.906, 9.58, 7.472], [-1.977, 5.864, 7.503], [-5.754, 5.799, 7.664], [-1.923, 9.663, 7.544], [-5.58, 11.444, 8.592], [-1.966, 3.884, 8.716], [1.967, 7.617, 8.833], [-5.91, 7.795, 8.972], [-2.118, 7.783, 8.99], [-1.843, 11.527, 9.022], [0.101, 3.884, 9.662], [-0.021, 7.889, 10.07], [-3.867, 10.9, 10.178], [-4.172, 8.532, 10.398], [-1.106, 10.006, 10.534], [3.719, 7.678, 10.445], [-3.334, 3.965, 10.622], [0.841, 5.693, 10.843], [-5.177, 5.787, 11.571], [-2.178, 7.667, 11.692], [-4.73, 12.676, 11.642], [0.199, 2.91, 11.719], [0.767, 9.426, 11.74], [-2.664, 11.693, 12.192], [-3.107, 5.567, 12.272], [0.084, 7.221, 12.323], [-5.205, 10.379, 12.32], [2.944, 8.7, 12.339], [-3.287, 14.234, 12.386], [-4.383, 7.785, 12.536], [-1.884, 3.326, 12.763], [-1.179, 9.39, 12.958], [1.06, 4.82, 12.968], [-6.437, 8.597, 13.329], [-1.111, 5.437, 13.447], [-0.44, 11.563, 13.447], [-3.343, 9.854, 13.462], [2.134, 6.856, 13.478], [-2.9, 12.791, 14.358], [-3.603, 6.569, 14.428], [-1.301, 1.949, 14.496], [-0.429, 8.022, 14.551], [-5.84, 11.126, 14.532], [-5.792, 7.159, 15.114], [-0.413, 4.06, 15.212], [0.331, 10.232, 15.214], [-2.671, 8.667, 15.265], [2.618, 5.57, 15.301], [1.55, 7.931, 15.791], [-4.708, 4.84, 15.65], [0.737, 1.74, 15.682], [-1.601, 6.35, 15.716], [-3.827, 11.006, 15.711], [-3.943, 15.004, 16.423], [-2.455, 4.244, 16.408], [-4.729, 8.868, 16.401], [0.611, 5.802, 16.448], [-1.652, 10.422, 16.447], [-4.551, 12.333, 17.448], [0.83, 9.282, 17.454], [-5.331, 6.198, 17.385], [0.05, 3.1, 17.408], [-2.244, 7.714, 17.444], [-2.329, 11.786, 18.168], [-0.8, 0.979, 18.165], [-3.128, 5.595, 18.137], [-5.43, 10.216, 18.133], [-0.023, 7.16, 18.177], [-3.479, 14.074, 18.643], [-1.952, 3.293, 18.658], [-4.276, 7.904, 18.613], [1.1, 4.834, 18.629], [-1.193, 9.465, 18.65], [1.987, 6.945, 19.391], [-0.318, 11.581, 19.403], [-6.468, 8.486, 19.378], [-1.101, 5.411, 19.358], [-3.421, 10.051, 19.34], [-2.82, 12.711, 20.399], [-1.271, 1.934, 20.414], [-3.59, 6.572, 20.375], [-5.948, 11.217, 20.378], [-0.512, 8.116, 20.39], [2.665, 5.603, 21.104], [0.349, 10.209, 21.133], [-5.786, 7.118, 21.119], [-0.467, 4.052, 21.064], [-2.702, 8.72, 20.99]]}, "structure_relaxed_in_r2scan": {"lattice_angstrom": [[3.846, 7.693, 0.0], [-7.693, 7.693, 0.0], [-3.081, -0.933, 37.065]], "species": ["Co", "Co", "Co", "Co", "Co", "As", "As", "As", "As", "As", "As", "As", "As", "As", "As", "Co", "Co", "Co", "Co", "Co", "Co", "Co", "Co", "Co", "Co", "Si", "Si", "Si", "Si", "Si", "Co", "Si", "Si", "Si", "Si", "Si", "Si", "Si", "Si", "Si", "Si", "Si", "Si", "Si", "Si", "Si", "Si", "Si", "Si", "Si", "Si", "Si", "Si", "Si", "Si", "Si", "Si", "Si", "Si", "Si", "Si", "Si", "Si", "Si", "Si", "Si", "Si", "Si", "Si", "Si", "Si", "Si", "Si", "Si", "Si", "Si", "Si", "Si", "Si", "Si", "Si", "Si", "Si", "Si", "Si", "Si", "Si", "Si", "Si", "Si", "Si", "Si", "Si", "Si", "Si", "Si", "Si", "Si", "Si", "Si", "Si", "Si", "Si", "Si", "Si", "Si", "Si", "Si", "Si", "Si", "Si", "Si", "Si", "Si", "Si", "Si", "Si", "Si", "Si", "Si", "Si", "Si", "Si", "Si", "Si", "Si", "Si", "Co", "Si", "Si", "Si", "Si", "Si", "Si", "Si", "Si", "Co", "Co", "Co", "Co", "Co", "Co", "Co", "Co", "Co", "Co", "As", "As", "As", "As", "As", "As", "As", "As", "As", "As", "Co", "Co", "Co", "Co", "Co", "Co", "Co", "Co", "Co", "Co", "As", "As", "As", "As", "As", "As", "As", "As", "As", "As", "Co", "Co", "Co", "Co", "Co", "Co", "Co", "Co", "Co", "Co", "As", "As", "As", "As", "As", "As", "As", "As", "As", "As", "Co", "Co", "Co", "Co", "Co"], "cartesian_positions_angstrom": [[1.541, 7.297, -15.556], [-3.795, 10.357, -15.541], [-0.82, 11.907, -15.577], [-6.966, 8.787, -15.456], [-1.531, 5.748, -15.463], [-1.521, 9.751, -14.76], [-4.746, 8.243, -14.739], [-2.489, 3.684, -14.726], [-3.959, 14.319, -14.682], [0.646, 5.248, -14.66], [-0.024, 2.545, -13.775], [-5.234, 5.462, -13.672], [-2.13, 7.143, -13.675], [-4.433, 11.311, -13.586], [1.001, 8.236, -13.537], [-2.241, 11.103, -13.114], [-5.71, 9.38, -12.932], [-2.703, 5.089, -12.695], [3.221, 8.128, -12.716], [-2.16, 2.589, -12.676], [-4.197, 7.266, -12.642], [1.308, 4.216, -12.646], [-3.754, 13.299, -12.558], [-0.907, 9.022, -12.527], [-0.206, 6.314, -12.458], [-3.326, 9.331, -12.009], [1.994, 6.368, -11.886], [-6.33, 7.525, -11.852], [-0.831, 4.172, -11.712], [-0.366, 11.248, -11.802], [-5.559, 5.602, -11.134], [1.168, 2.566, -10.978], [-1.013, 1.768, -10.905], [-1.409, 7.6, -10.906], [-3.389, 6.027, -10.724], [-3.787, 12.61, -10.343], [-0.021, 5.723, -10.143], [-0.218, 9.578, -10.154], [-3.723, 10.254, -9.909], [-5.697, 5.724, -8.949], [2.042, 5.707, -8.944], [1.751, 9.505, -8.872], [-2.013, 5.779, -8.81], [-5.687, 9.697, -8.852], [-1.934, 9.677, -8.618], [-5.791, 7.676, -7.606], [-1.936, 3.792, -7.527], [1.923, 7.609, -7.527], [1.915, 3.871, -7.461], [-1.991, 7.675, -7.409], [-1.849, 11.634, -7.392], [3.85, 7.687, -6.161], [-0.018, 3.846, -6.131], [-0.004, 7.668, -6.132], [0.056, 11.544, -6.079], [-3.922, 7.693, -6.116], [-3.838, 11.559, -6.112], [0.0, 1.923, -4.76], [0.0, 5.77, -4.76], [0.0, 9.616, -4.76], [-3.846, 5.77, -4.76], [-3.846, 9.616, -4.76], [-3.846, 13.462, -4.76], [-1.923, 13.462, -3.4], [-5.77, 9.616, -3.4], [1.923, 5.77, -3.4], [1.923, 9.616, -3.4], [-1.923, 5.77, -3.4], [-1.923, 9.616, -3.4], [-5.77, 7.693, -2.04], [-5.77, 11.539, -2.04], [1.923, 7.693, -2.04], [-1.923, 3.846, -2.04], [-1.923, 7.693, -2.04], [-1.923, 11.539, -2.04], [0.0, 11.539, -0.68], [-3.846, 7.693, -0.68], [-3.846, 11.539, -0.68], [3.846, 7.693, -0.68], [0.0, 3.846, -0.68], [0.0, 7.693, -0.68], [-3.846, 5.77, 0.68], [-3.846, 9.616, 0.68], [-3.846, 13.462, 0.68], [0.0, 1.923, 0.68], [0.0, 5.77, 0.68], [0.0, 9.616, 0.68], [1.923, 9.616, 2.04], [-1.923, 5.77, 2.04], [-1.923, 9.616, 2.04], [-1.923, 13.462, 2.04], [-5.77, 9.616, 2.04], [1.923, 5.77, 2.04], [-1.923, 3.846, 3.4], [-1.923, 7.693, 3.4], [-1.923, 11.539, 3.4], [-5.77, 7.693, 3.4], [-5.77, 11.539, 3.4], [1.923, 7.693, 3.4], [3.846, 7.693, 4.76], [0.0, 3.846, 4.76], [0.0, 7.693, 4.76], [0.0, 11.539, 4.76], [-3.846, 7.693, 4.76], [-3.846, 11.539, 4.76], [-0.044, 1.922, 6.057], [-0.033, 5.789, 6.127], [-0.052, 9.602, 6.157], [-3.921, 5.782, 6.164], [-3.776, 9.61, 6.148], [-3.768, 13.464, 6.118], [-5.794, 9.522, 7.313], [1.977, 5.775, 7.355], [1.909, 9.573, 7.432], [-2.0, 5.87, 7.484], [-5.795, 5.772, 7.693], [-1.896, 9.712, 7.693], [-5.655, 11.468, 8.527], [-2.001, 3.875, 8.668], [2.008, 7.617, 8.788], [-5.96, 7.806, 8.92], [-2.124, 7.746, 9.015], [-1.95, 11.644, 9.303], [0.049, 3.89, 9.614], [0.026, 7.831, 10.023], [-4.078, 10.809, 10.116], [-4.218, 8.471, 10.345], [-0.929, 9.97, 10.418], [3.712, 7.711, 10.429], [-3.198, 3.959, 10.658], [0.813, 5.678, 10.829], [-5.178, 5.763, 11.517], [-2.166, 7.58, 11.64], [-4.783, 12.659, 11.589], [0.21, 2.86, 11.645], [0.864, 9.38, 11.692], [-2.724, 11.678, 11.846], [-3.11, 5.558, 12.259], [0.116, 7.232, 12.312], [-5.231, 10.356, 12.244], [2.967, 8.668, 12.331], [-3.304, 14.207, 12.365], [-4.401, 7.75, 12.48], [-1.824, 3.329, 12.726], [-1.164, 9.4, 12.819], [1.023, 4.79, 12.935], [-6.424, 8.575, 13.298], [-1.107, 5.456, 13.414], [-0.414, 11.533, 13.408], [-3.322, 9.886, 13.353], [2.147, 6.824, 13.446], [-2.855, 12.756, 14.265], [-3.594, 6.575, 14.395], [-1.278, 1.918, 14.473], [-0.423, 8.056, 14.488], [-5.82, 11.109, 14.482], [-5.796, 7.159, 15.077], [-0.413, 4.067, 15.174], [0.369, 10.232, 15.18], [-2.665, 8.678, 15.184], [2.635, 5.582, 15.262], [1.53, 7.923, 15.785], [-4.695, 4.834, 15.606], [0.746, 1.747, 15.672], [-1.568, 6.373, 15.678], [-3.806, 11.027, 15.649], [-3.935, 14.997, 16.391], [-2.444, 4.256, 16.368], [-4.708, 8.867, 16.353], [0.637, 5.776, 16.422], [-1.623, 10.395, 16.412], [-4.543, 12.335, 17.413], [0.838, 9.297, 17.434], [-5.33, 6.201, 17.347], [0.05, 3.11, 17.384], [-2.236, 7.737, 17.4], [-2.313, 11.774, 18.11], [-0.785, 0.963, 18.137], [-3.104, 5.595, 18.106], [-5.418, 10.199, 18.089], [-0.015, 7.147, 18.135], [-3.469, 14.057, 18.633], [-1.938, 3.284, 18.649], [-4.254, 7.894, 18.583], [1.111, 4.818, 18.62], [-1.176, 9.461, 18.637], [1.991, 6.95, 19.375], [-0.318, 11.601, 19.373], [-6.458, 8.489, 19.354], [-1.098, 5.432, 19.328], [-3.417, 10.059, 19.308], [-2.803, 12.706, 20.376], [-1.258, 1.918, 20.394], [-3.568, 6.566, 20.353], [-5.924, 11.187, 20.357], [-0.494, 8.11, 20.369], [2.68, 5.605, 21.088], [0.362, 10.224, 21.088], [-5.776, 7.119, 21.126], [-0.461, 4.067, 21.017], [-2.699, 8.712, 20.956]]}}, {"contact_face": "(001)", "contact_strains_percent": [4.2, -5.5], "area_angstrom2": 88.8, "formula": "As40Co52Si110", "electron_barrier_eV": 0.54, "hole_barrier_eV": 0.58, "interface_energy_J_per_m2": 0.98, "k_mesh": [6, 2, 1], "largest_force_eV_per_angstrom": 0.056, "relaxation_settled": true, "thickest_mixed_layer_angstrom": 0.7, "contact_atoms": 92, "contact_atoms_over_3.6_angstrom_from_the_semiconductors": 50, "structure_from_the_learned_potential": {"lattice_angstrom": [[3.846, 3.846, 0.0], [-11.539, 11.539, 0.0], [5.717, -3.845, 37.014]], "species": ["Co", "Co", "Co", "Co", "Co", "As", "As", "As", "As", "As", "As", "As", "As", "As", "As", "Co", "Co", "Co", "Co", "Co", "Co", "Co", "Co", "Co", "Co", "Si", "Si", "Si", "Si", "Si", "Co", "Si", "Si", "Si", "Si", "Si", "Si", "Si", "Si", "Si", "Si", "Si", "Si", "Si", "Si", "Si", "Si", "Si", "Si", "Si", "Si", "Si", "Si", "Si", "Si", "Si", "Si", "Si", "Si", "Si", "Si", "Si", "Si", "Si", "Si", "Si", "Si", "Si", "Si", "Si", "Si", "Si", "Si", "Si", "Si", "Si", "Si", "Si", "Si", "Si", "Si", "Si", "Si", "Si", "Si", "Si", "Si", "Si", "Si", "Si", "Si", "Si", "Si", "Si", "Si", "Si", "Si", "Si", "Si", "Si", "Si", "Si", "Si", "Si", "Si", "Si", "Si", "Si", "Si", "Si", "Si", "Si", "Si", "Si", "Si", "Si", "Si", "Si", "Si", "Si", "Si", "Si", "Si", "Si", "Si", "Si", "Si", "Si", "Si", "Si", "Si", "Co", "Si", "Si", "Si", "Si", "Si", "Co", "Co", "Co", "Co", "Co", "Co", "Co", "Co", "Co", "Co", "As", "As", "As", "As", "As", "As", "As", "As", "As", "As", "Co", "Co", "Co", "Co", "Co", "Co", "Co", "Co", "Co", "Co", "As", "As", "As", "As", "As", "As", "As", "As", "As", "As", "Co", "Co", "Co", "Co", "Co", "Co", "Co", "Co", "Co", "Co", "As", "As", "As", "As", "As", "As", "As", "As", "As", "As", "Co", "Co", "Co", "Co", "Co"], "cartesian_positions_angstrom": [[-9.465, 11.386, -15.434], [-0.12, 2.063, -15.377], [-2.474, 4.398, -15.352], [-4.789, 6.718, -15.277], [-7.062, 8.974, -15.248], [-0.152, 4.435, -14.652], [-9.31, 13.673, -14.658], [-4.748, 9.02, -14.58], [-2.422, 6.702, -14.569], [-7.229, 11.248, -14.537], [-4.463, 11.7, -13.585], [-1.971, 9.386, -13.588], [0.471, 7.242, -13.563], [2.491, 4.76, -13.577], [-10.233, 10.377, -13.562], [0.893, 1.108, -13.121], [-1.076, 3.154, -13.084], [-5.939, 7.951, -12.915], [-3.577, 5.636, -12.9], [-7.982, 9.931, -12.582], [-6.616, 12.209, -12.516], [0.415, 5.278, -12.446], [-1.55, 7.313, -12.442], [-8.477, 14.206, -12.437], [-3.916, 9.728, -12.376], [-1.697, 4.973, -11.852], [-8.824, 11.892, -11.773], [0.835, 3.126, -11.779], [-5.942, 10.194, -11.768], [-3.872, 7.498, -11.625], [-5.473, 5.941, -11.212], [-11.084, 11.761, -11.042], [-7.013, 7.53, -10.987], [-3.718, 4.796, -10.457], [0.068, 6.202, -10.332], [-7.896, 9.516, -10.288], [-7.792, 13.435, -10.25], [-3.855, 9.204, -10.073], [0.053, 2.106, -9.848], [-1.922, 5.704, -9.006], [-5.887, 9.628, -8.914], [-5.676, 5.74, -8.935], [-5.873, 13.44, -8.854], [1.857, 5.846, -8.784], [-9.536, 13.508, -8.653], [-1.941, 7.646, -7.584], [-5.784, 7.667, -7.547], [-5.778, 11.517, -7.502], [-1.914, 3.912, -7.466], [-9.6, 11.511, -7.448], [1.946, 3.925, -7.409], [-7.689, 7.68, -6.143], [-7.678, 11.519, -6.11], [-3.873, 3.85, -6.148], [-3.85, 7.7, -6.165], [-11.513, 11.555, -6.088], [-0.002, 3.856, -6.1], [-7.693, 9.616, -4.76], [-7.693, 13.462, -4.76], [-3.846, 5.77, -4.76], [-3.846, 9.616, -4.76], [0.0, 1.923, -4.76], [0.0, 5.77, -4.76], [-5.77, 5.77, -3.4], [-5.77, 9.616, -3.4], [-1.923, 1.923, -3.4], [-1.923, 5.77, -3.4], [-9.616, 9.616, -3.4], [-9.616, 13.462, -3.4], [-5.77, 7.693, -2.04], [-5.77, 11.539, -2.04], [-1.923, 3.846, -2.04], [-1.923, 7.693, -2.04], [-9.616, 11.539, -2.04], [1.923, 3.846, -2.04], [-3.846, 3.846, -0.68], [-3.846, 7.693, -0.68], [-11.539, 11.539, -0.68], [0.0, 3.846, -0.68], [-7.693, 7.693, -0.68], [-7.693, 11.539, -0.68], [-3.846, 5.77, 0.68], [-3.846, 9.616, 0.68], [0.0, 1.923, 0.68], [0.0, 5.77, 0.68], [-7.693, 9.616, 0.68], [-7.693, 13.462, 0.68], [-1.923, 1.923, 2.04], [-1.923, 5.77, 2.04], [-9.616, 9.616, 2.04], [-9.616, 13.462, 2.04], [-5.77, 5.77, 2.04], [-5.77, 9.616, 2.04], [-1.923, 3.846, 3.4], [-1.923, 7.693, 3.4], [-9.616, 11.539, 3.4], [1.923, 3.846, 3.4], [-5.77, 7.693, 3.4], [-5.77, 11.539, 3.4], [-11.539, 11.539, 4.76], [0.0, 3.846, 4.76], [-7.693, 7.693, 4.76], [-7.693, 11.539, 4.76], [-3.846, 3.846, 4.76], [-3.846, 7.693, 4.76], [-0.019, 1.937, 6.154], [-0.001, 5.754, 6.163], [-7.696, 9.621, 6.102], [-7.728, 13.462, 6.133], [-3.815, 5.745, 6.11], [-3.834, 9.63, 6.085], [-5.751, 5.763, 7.416], [-5.753, 9.67, 7.424], [-9.623, 9.68, 7.45], [-1.94, 5.711, 7.545], [1.911, 5.768, 7.569], [-9.647, 13.4, 7.56], [-5.718, 7.709, 8.678], [-5.884, 11.613, 8.754], [-2.058, 7.702, 8.78], [2.119, 3.801, 8.869], [-9.644, 11.468, 8.993], [-1.955, 3.837, 9.023], [-7.7, 7.868, 9.814], [0.103, 3.445, 10.043], [-3.94, 7.613, 10.263], [-7.66, 11.98, 10.31], [-7.639, 14.426, 10.43], [-1.187, 7.235, 10.842], [0.594, 5.721, 10.882], [-3.496, 9.824, 11.003], [2.116, 4.074, 11.151], [-2.302, 4.282, 11.496], [-0.115, 1.773, 11.61], [-6.941, 8.898, 11.743], [-5.101, 6.09, 11.779], [-9.457, 10.78, 11.81], [-2.845, 6.421, 12.228], [-0.178, 4.0, 12.351], [-4.742, 8.448, 12.401], [-9.318, 13.116, 12.414], [-7.35, 11.062, 12.412], [-11.356, 11.428, 12.821], [-4.299, 4.248, 12.818], [-2.176, 2.226, 12.837], [-8.856, 8.946, 13.036], [-6.876, 6.84, 13.092], [-5.284, 10.543, 13.541], [-7.303, 13.032, 13.526], [1.786, 3.646, 13.531], [-0.655, 5.913, 13.583], [-2.764, 8.354, 13.605], [-10.19, 12.482, 14.523], [-3.318, 5.545, 14.515], [-0.977, 3.24, 14.532], [-7.911, 10.22, 14.61], [-5.562, 7.876, 14.614], [0.555, 7.079, 15.223], [-0.996, 0.94, 15.226], [-4.062, 11.707, 15.317], [-10.234, 10.176, 15.315], [-5.61, 5.551, 15.339], [-3.65, 7.426, 15.882], [-5.996, 9.797, 15.86], [-8.342, 12.105, 15.921], [0.933, 2.833, 15.857], [-1.396, 5.177, 15.821], [-3.703, 9.768, 16.543], [-6.0, 12.093, 16.551], [-8.316, 14.414, 16.549], [0.918, 5.147, 16.513], [-1.347, 7.462, 16.561], [-4.797, 6.332, 17.522], [-7.136, 8.648, 17.478], [-9.444, 10.967, 17.531], [-0.211, 1.739, 17.487], [-2.502, 4.02, 17.472], [-4.83, 8.644, 18.167], [-7.128, 10.959, 18.187], [-9.451, 13.282, 18.201], [-0.202, 4.058, 18.2], [-2.476, 6.308, 18.2], [-6.756, 6.718, 18.747], [-9.046, 9.032, 18.778], [-11.38, 11.364, 18.775], [-2.117, 2.122, 18.777], [-4.406, 4.39, 18.783], [-2.889, 8.259, 19.431], [-5.211, 10.557, 19.473], [-7.512, 12.891, 19.443], [1.703, 3.654, 19.495], [-0.574, 5.95, 19.522], [-5.666, 7.813, 20.399], [-7.903, 10.169, 20.418], [-10.226, 12.488, 20.427], [-1.025, 3.207, 20.471], [-3.274, 5.554, 20.445], [-1.714, 9.304, 21.063], [-4.084, 11.729, 21.085], [-6.4, 14.018, 21.05], [2.874, 4.747, 21.117], [0.477, 7.136, 21.192]]}, "structure_relaxed_in_r2scan": {"lattice_angstrom": [[3.846, 3.846, 0.0], [-11.539, 11.539, 0.0], [5.721, -3.848, 37.089]], "species": ["Co", "Co", "Co", "Co", "Co", "As", "As", "As", "As", "As", "As", "As", "As", "As", "As", "Co", "Co", "Co", "Co", "Co", "Co", "Co", "Co", "Co", "Co", "Si", "Si", "Si", "Si", "Si", "Co", "Si", "Si", "Si", "Si", "Si", "Si", "Si", "Si", "Si", "Si", "Si", "Si", "Si", "Si", "Si", "Si", "Si", "Si", "Si", "Si", "Si", "Si", "Si", "Si", "Si", "Si", "Si", "Si", "Si", "Si", "Si", "Si", "Si", "Si", "Si", "Si", "Si", "Si", "Si", "Si", "Si", "Si", "Si", "Si", "Si", "Si", "Si", "Si", "Si", "Si", "Si", "Si", "Si", "Si", "Si", "Si", "Si", "Si", "Si", "Si", "Si", "Si", "Si", "Si", "Si", "Si", "Si", "Si", "Si", "Si", "Si", "Si", "Si", "Si", "Si", "Si", "Si", "Si", "Si", "Si", "Si", "Si", "Si", "Si", "Si", "Si", "Si", "Si", "Si", "Si", "Si", "Si", "Si", "Si", "Si", "Si", "Si", "Si", "Si", "Si", "Co", "Si", "Si", "Si", "Si", "Si", "Co", "Co", "Co", "Co", "Co", "Co", "Co", "Co", "Co", "Co", "As", "As", "As", "As", "As", "As", "As", "As", "As", "As", "Co", "Co", "Co", "Co", "Co", "Co", "Co", "Co", "Co", "Co", "As", "As", "As", "As", "As", "As", "As", "As", "As", "As", "Co", "Co", "Co", "Co", "Co", "Co", "Co", "Co", "Co", "Co", "As", "As", "As", "As", "As", "As", "As", "As", "As", "As", "Co", "Co", "Co", "Co", "Co"], "cartesian_positions_angstrom": [[-9.456, 11.375, -15.467], [-0.135, 2.082, -15.411], [-2.474, 4.412, -15.391], [-4.812, 6.746, -15.334], [-7.069, 8.989, -15.266], [-0.163, 4.466, -14.668], [-9.321, 13.665, -14.643], [-4.76, 9.021, -14.572], [-2.448, 6.729, -14.601], [-7.214, 11.273, -14.526], [-4.483, 11.725, -13.561], [-1.979, 9.456, -13.616], [0.453, 7.246, -13.59], [2.474, 4.783, -13.581], [-10.243, 10.408, -13.567], [0.858, 1.144, -13.107], [-1.078, 3.155, -13.124], [-5.994, 7.973, -12.862], [-3.574, 5.622, -12.909], [-7.995, 9.97, -12.603], [-6.62, 12.249, -12.454], [0.378, 5.306, -12.445], [-1.643, 7.408, -12.449], [-8.498, 14.237, -12.44], [-3.942, 9.686, -12.405], [-1.707, 4.957, -11.879], [-8.854, 11.933, -11.821], [0.802, 3.175, -11.78], [-5.956, 10.228, -11.736], [-3.926, 7.488, -11.593], [-5.442, 5.906, -11.214], [-11.088, 11.763, -11.025], [-7.031, 7.417, -10.93], [-3.707, 4.776, -10.431], [0.114, 6.162, -10.314], [-7.919, 9.426, -10.331], [-7.752, 13.419, -10.28], [-3.896, 9.139, -10.0], [0.062, 2.126, -9.839], [-1.901, 5.707, -8.993], [-5.927, 9.606, -8.906], [-5.706, 5.75, -8.935], [-5.856, 13.46, -8.852], [1.874, 5.834, -8.751], [-9.505, 13.498, -8.671], [-1.933, 7.652, -7.58], [-5.792, 7.665, -7.524], [-5.786, 11.518, -7.514], [-1.907, 3.909, -7.448], [-9.596, 11.519, -7.444], [1.965, 3.904, -7.405], [-7.7, 7.674, -6.14], [-7.675, 11.522, -6.11], [-3.869, 3.85, -6.142], [-3.844, 7.702, -6.163], [-11.507, 11.555, -6.083], [0.01, 3.852, -6.098], [-7.693, 9.616, -4.76], [-7.693, 13.462, -4.76], [-3.846, 5.77, -4.76], [-3.846, 9.616, -4.76], [0.0, 1.923, -4.76], [0.0, 5.77, -4.76], [-5.77, 5.77, -3.4], [-5.77, 9.616, -3.4], [-1.923, 1.923, -3.4], [-1.923, 5.77, -3.4], [-9.616, 9.616, -3.4], [-9.616, 13.462, -3.4], [-5.77, 7.693, -2.04], [-5.77, 11.539, -2.04], [-1.923, 3.846, -2.04], [-1.923, 7.693, -2.04], [-9.616, 11.539, -2.04], [1.923, 3.846, -2.04], [-3.846, 3.846, -0.68], [-3.846, 7.693, -0.68], [-11.539, 11.539, -0.68], [0.0, 3.846, -0.68], [-7.693, 7.693, -0.68], [-7.693, 11.539, -0.68], [-3.846, 5.77, 0.68], [-3.846, 9.616, 0.68], [0.0, 1.923, 0.68], [0.0, 5.77, 0.68], [-7.693, 9.616, 0.68], [-7.693, 13.462, 0.68], [-1.923, 1.923, 2.04], [-1.923, 5.77, 2.04], [-9.616, 9.616, 2.04], [-9.616, 13.462, 2.04], [-5.77, 5.77, 2.04], [-5.77, 9.616, 2.04], [-1.923, 3.846, 3.4], [-1.923, 7.693, 3.4], [-9.616, 11.539, 3.4], [1.923, 3.846, 3.4], [-5.77, 7.693, 3.4], [-5.77, 11.539, 3.4], [-11.539, 11.539, 4.76], [0.0, 3.846, 4.76], [-7.693, 7.693, 4.76], [-7.693, 11.539, 4.76], [-3.846, 3.846, 4.76], [-3.846, 7.693, 4.76], [-0.006, 1.94, 6.152], [0.004, 5.753, 6.161], [-7.682, 9.616, 6.1], [-7.721, 13.46, 6.124], [-3.802, 5.748, 6.101], [-3.825, 9.632, 6.077], [-5.738, 5.784, 7.397], [-5.729, 9.658, 7.42], [-9.613, 9.675, 7.434], [-1.935, 5.721, 7.538], [1.925, 5.77, 7.556], [-9.63, 13.398, 7.55], [-5.686, 7.703, 8.69], [-5.86, 11.605, 8.729], [-2.04, 7.733, 8.752], [2.154, 3.796, 8.851], [-9.606, 11.47, 8.978], [-1.922, 3.837, 9.015], [-7.68, 7.879, 9.809], [0.141, 3.402, 9.999], [-3.906, 7.605, 10.28], [-7.614, 11.952, 10.29], [-7.628, 14.421, 10.399], [-1.176, 7.211, 10.8], [0.557, 5.66, 10.887], [-3.497, 9.82, 11.0], [2.133, 4.058, 11.133], [-2.301, 4.288, 11.48], [-0.175, 1.769, 11.582], [-6.969, 8.946, 11.744], [-5.118, 6.128, 11.799], [-9.473, 10.763, 11.836], [-2.838, 6.455, 12.194], [-0.19, 3.964, 12.394], [-4.76, 8.456, 12.395], [-9.408, 13.206, 12.412], [-7.385, 11.087, 12.403], [-11.356, 11.422, 12.836], [-4.309, 4.245, 12.77], [-2.228, 2.241, 12.818], [-8.856, 8.942, 13.062], [-6.911, 6.868, 13.082], [-5.302, 10.564, 13.539], [-7.318, 13.039, 13.534], [1.784, 3.709, 13.56], [-0.688, 5.923, 13.579], [-2.776, 8.379, 13.611], [-10.211, 12.515, 14.548], [-3.336, 5.543, 14.496], [-0.981, 3.245, 14.532], [-7.925, 10.241, 14.618], [-5.568, 7.877, 14.599], [0.549, 7.088, 15.246], [-1.019, 0.969, 15.277], [-4.064, 11.718, 15.345], [-10.238, 10.193, 15.335], [-5.623, 5.547, 15.377], [-3.67, 7.42, 15.873], [-5.998, 9.805, 15.839], [-8.357, 12.114, 15.934], [0.902, 2.853, 15.888], [-1.402, 5.177, 15.816], [-3.708, 9.782, 16.568], [-6.013, 12.106, 16.564], [-8.323, 14.424, 16.573], [0.901, 5.16, 16.55], [-1.358, 7.466, 16.586], [-4.812, 6.336, 17.55], [-7.144, 8.651, 17.494], [-9.455, 10.972, 17.55], [-0.232, 1.745, 17.52], [-2.525, 4.027, 17.487], [-4.836, 8.652, 18.199], [-7.129, 10.967, 18.23], [-9.464, 13.285, 18.246], [-0.223, 4.073, 18.25], [-2.5, 6.311, 18.241], [-6.762, 6.729, 18.789], [-9.051, 9.041, 18.796], [-11.389, 11.364, 18.797], [-2.142, 2.14, 18.794], [-4.426, 4.389, 18.812], [-2.905, 8.262, 19.471], [-5.216, 10.565, 19.527], [-7.525, 12.893, 19.485], [1.686, 3.663, 19.531], [-0.599, 5.952, 19.58], [-5.655, 7.83, 20.445], [-7.919, 10.174, 20.465], [-10.231, 12.499, 20.468], [-1.042, 3.222, 20.504], [-3.286, 5.55, 20.496], [-1.745, 9.317, 21.126], [-4.074, 11.732, 21.188], [-6.416, 14.028, 21.1], [2.845, 4.762, 21.163], [0.484, 7.123, 21.267]]}}, {"contact_face": "(110)", "contact_strains_percent": [3.8, -2.8], "area_angstrom2": 74.0, "formula": "As34Co35Si90", "electron_barrier_eV": 0.84, "hole_barrier_eV": 0.28, "interface_energy_J_per_m2": 0.91, "k_mesh": [4, 4, 1], "largest_force_eV_per_angstrom": 0.032, "relaxation_settled": true, "thickest_mixed_layer_angstrom": 1.0, "contact_atoms": 69, "contact_atoms_over_3.6_angstrom_from_the_semiconductors": 38, "structure_from_the_learned_potential": {"lattice_angstrom": [[3.846, 7.693, 0.0], [-7.693, 3.846, 0.0], [0.042, -1.728, 37.043]], "species": ["As", "As", "As", "As", "Co", "Co", "Co", "Co", "As", "As", "As", "As", "Co", "Co", "Co", "Co", "Si", "As", "As", "As", "Co", "Co", "Si", "Si", "Si", "Si", "Si", "Si", "Si", "Si", "Si", "Si", "Si", "Si", "Si", "Si", "Si", "Si", "Si", "Si", "Si", "Si", "Si", "Si", "Si", "Si", "Si", "Si", "Si", "Si", "Si", "Si", "Si", "Si", "Si", "Si", "Si", "Si", "Si", "Si", "Si", "Si", "Si", "Si", "Si", "Si", "Si", "Si", "Si", "Si", "Si", "Si", "Si", "Si", "Si", "Si", "Si", "Si", "Si", "Si", "Si", "Si", "Si", "Si", "Si", "Si", "Si", "Si", "Si", "Si", "Si", "Si", "Si", "Si", "Si", "Si", "Si", "Si", "Si", "Si", "Si", "Si", "Si", "Si", "Si", "Si", "Si", "Si", "Si", "Si", "Co", "As", "As", "As", "Si", "Co", "Co", "Co", "Co", "As", "As", "As", "As", "Co", "Co", "Co", "Co", "As", "As", "As", "As", "Co", "Co", "Co", "Co", "As", "As", "As", "As", "Co", "Co", "Co", "Co", "As", "As", "As", "As", "Co", "Co", "Co", "Co", "As", "As", "As", "As", "Co", "Co", "Co", "Co"], "cartesian_positions_angstrom": [[-3.176, 5.851, -15.872], [2.524, 7.932, -15.678], [-3.347, 9.346, -15.619], [-1.478, 3.606, -15.579], [2.047, 5.754, -15.097], [0.156, 1.963, -15.07], [-1.837, 7.561, -14.994], [-3.874, 3.71, -14.97], [-0.039, 9.136, -14.412], [-5.873, 7.34, -14.33], [-0.162, 5.926, -14.198], [-5.839, 4.542, -13.923], [-2.177, 9.885, -13.79], [-3.917, 6.145, -13.77], [1.34, 7.547, -13.428], [-0.677, 3.731, -13.373], [-4.366, 10.109, -12.942], [-0.836, 1.414, -12.95], [-2.861, 4.276, -12.918], [-2.351, 7.786, -12.736], [1.539, 4.959, -12.656], [-6.898, 3.891, -11.887], [-0.045, 7.661, -11.657], [-4.449, 7.752, -11.513], [-4.59, 3.801, -11.311], [0.202, 3.766, -11.321], [-3.746, 9.859, -10.343], [0.207, 1.646, -10.276], [0.035, 5.812, -10.194], [-0.027, 9.546, -10.204], [-4.029, 5.804, -10.141], [-1.837, 1.885, -8.98], [2.005, 5.87, -8.9], [-1.974, 5.787, -8.92], [-1.922, 9.575, -8.835], [-5.8, 5.772, -8.674], [-1.902, 3.835, -7.579], [1.94, 7.738, -7.49], [-1.961, 7.664, -7.479], [1.919, 3.932, -7.485], [-5.759, 3.798, -7.436], [-0.004, 7.698, -6.143], [-3.802, 3.833, -6.129], [-3.867, 7.697, -6.111], [-7.694, 3.842, -6.108], [-0.012, 3.869, -6.142], [0.0, 9.616, -4.76], [-3.846, 5.77, -4.76], [-3.846, 9.616, -4.76], [0.0, 1.923, -4.76], [0.0, 5.77, -4.76], [1.923, 5.77, -3.4], [-1.923, 1.923, -3.4], [-1.923, 5.77, -3.4], [-1.923, 9.616, -3.4], [-5.77, 5.77, -3.4], [1.923, 7.693, -2.04], [-1.923, 3.846, -2.04], [-1.923, 7.693, -2.04], [-5.77, 3.846, -2.04], [-5.77, 7.693, -2.04], [-3.846, 7.693, -0.68], [-7.693, 3.846, -0.68], [0.0, 3.846, -0.68], [0.0, 7.693, -0.68], [-3.846, 3.846, -0.68], [-3.846, 9.616, 0.68], [0.0, 1.923, 0.68], [0.0, 5.77, 0.68], [0.0, 9.616, 0.68], [-3.846, 5.77, 0.68], [-1.923, 5.77, 2.04], [-1.923, 9.616, 2.04], [-5.77, 5.77, 2.04], [1.923, 5.77, 2.04], [-1.923, 1.923, 2.04], [-1.923, 7.693, 3.4], [-5.77, 3.846, 3.4], [-5.77, 7.693, 3.4], [1.923, 7.693, 3.4], [-1.923, 3.846, 3.4], [0.0, 3.846, 4.76], [0.0, 7.693, 4.76], [-3.846, 3.846, 4.76], [-3.846, 7.693, 4.76], [-3.846, 11.539, 4.76], [-0.001, 5.761, 6.146], [0.019, 9.595, 6.132], [-3.844, 5.773, 6.102], [-3.834, 9.614, 6.11], [-0.034, 1.946, 6.13], [-5.766, 5.848, 7.442], [-1.919, 9.533, 7.468], [1.957, 5.806, 7.491], [-1.95, 5.694, 7.495], [-1.94, 1.953, 7.556], [-5.746, 3.858, 8.648], [-1.99, 7.584, 8.87], [-5.712, 7.75, 8.875], [1.929, 7.706, 8.905], [-2.024, 3.852, 8.992], [-7.547, 3.856, 10.076], [0.034, 3.893, 10.169], [-0.055, 7.648, 10.186], [-4.081, 4.006, 10.279], [-3.852, 7.478, 10.398], [0.732, 1.967, 11.302], [-0.593, 9.594, 11.376], [-3.117, 9.69, 11.462], [0.008, 5.768, 11.6], [-4.624, 5.66, 11.847], [2.34, 5.584, 12.678], [-3.015, 4.198, 12.84], [-1.045, 1.351, 12.84], [-3.261, 7.044, 12.915], [-3.31, 1.89, 13.342], [-1.36, 5.714, 13.397], [-3.7, 10.999, 13.54], [-5.506, 7.31, 13.683], [-5.657, 4.936, 13.845], [0.143, 7.349, 14.096], [-1.757, 9.77, 14.15], [0.057, 4.139, 14.302], [0.051, 1.85, 14.875], [-2.098, 7.603, 14.874], [1.844, 5.735, 14.92], [-3.952, 3.686, 14.99], [-2.353, 1.993, 15.485], [-4.357, 7.81, 15.544], [-2.523, 5.423, 15.636], [3.237, 7.404, 15.727], [-1.054, 3.695, 16.367], [-2.998, 9.474, 16.383], [0.881, 7.564, 16.371], [-4.978, 5.667, 16.21], [0.731, 5.251, 16.946], [-5.082, 3.342, 16.941], [-1.266, 8.08, 17.098], [0.682, 2.352, 17.182], [-1.386, 5.802, 17.768], [-7.155, 3.897, 17.772], [-3.314, 1.978, 17.711], [-5.19, 7.739, 17.79], [2.019, 7.89, 18.383], [-3.762, 5.94, 18.302], [-1.94, 3.646, 18.555], [-3.878, 9.484, 18.667], [-0.462, 1.863, 19.259], [-2.442, 7.684, 19.149], [1.436, 5.743, 19.212], [-4.312, 3.826, 19.144], [1.351, 3.439, 19.81], [-0.644, 9.219, 19.764], [-0.686, 6.332, 20.024], [-6.386, 4.337, 19.984], [-0.78, 4.012, 20.557], [-2.669, 9.745, 20.761], [1.11, 7.884, 20.546], [-4.601, 5.899, 20.624]]}, "structure_relaxed_in_r2scan": {"lattice_angstrom": [[3.846, 7.693, 0.0], [-7.693, 3.846, 0.0], [0.011, -1.745, 37.072]], "species": ["As", "As", "As", "As", "Co", "Co", "Co", "Co", "As", "As", "As", "As", "Co", "Co", "Co", "Co", "Si", "As", "As", "As", "Co", "Co", "Si", "Si", "Si", "Si", "Si", "Si", "Si", "Si", "Si", "Si", "Si", "Si", "Si", "Si", "Si", "Si", "Si", "Si", "Si", "Si", "Si", "Si", "Si", "Si", "Si", "Si", "Si", "Si", "Si", "Si", "Si", "Si", "Si", "Si", "Si", "Si", "Si", "Si", "Si", "Si", "Si", "Si", "Si", "Si", "Si", "Si", "Si", "Si", "Si", "Si", "Si", "Si", "Si", "Si", "Si", "Si", "Si", "Si", "Si", "Si", "Si", "Si", "Si", "Si", "Si", "Si", "Si", "Si", "Si", "Si", "Si", "Si", "Si", "Si", "Si", "Si", "Si", "Si", "Si", "Si", "Si", "Si", "Si", "Si", "Si", "Si", "Si", "Si", "Co", "As", "As", "As", "Si", "Co", "Co", "Co", "Co", "As", "As", "As", "As", "Co", "Co", "Co", "Co", "As", "As", "As", "As", "Co", "Co", "Co", "Co", "As", "As", "As", "As", "Co", "Co", "Co", "Co", "As", "As", "As", "As", "Co", "Co", "Co", "Co", "As", "As", "As", "As", "Co", "Co", "Co", "Co"], "cartesian_positions_angstrom": [[-3.176, 5.834, -15.899], [2.531, 7.931, -15.657], [-3.355, 9.389, -15.601], [-1.469, 3.605, -15.593], [2.039, 5.741, -15.124], [0.174, 1.932, -15.062], [-1.868, 7.572, -15.029], [-3.857, 3.693, -14.976], [-0.029, 9.105, -14.427], [-5.866, 7.33, -14.377], [-0.155, 5.919, -14.177], [-5.825, 4.561, -13.895], [-2.151, 9.876, -13.766], [-3.93, 6.11, -13.799], [1.358, 7.525, -13.426], [-0.676, 3.73, -13.391], [-4.339, 10.039, -12.919], [-0.84, 1.431, -12.957], [-2.859, 4.262, -12.911], [-2.364, 7.759, -12.73], [1.568, 4.9, -12.678], [-6.907, 3.884, -11.904], [-0.074, 7.66, -11.645], [-4.439, 7.829, -11.42], [-4.606, 3.821, -11.292], [0.226, 3.752, -11.319], [-3.739, 9.902, -10.3], [0.201, 1.65, -10.268], [0.024, 5.806, -10.18], [-0.036, 9.556, -10.192], [-4.031, 5.82, -10.125], [-1.839, 1.879, -8.972], [2.001, 5.877, -8.884], [-1.988, 5.78, -8.899], [-1.932, 9.571, -8.806], [-5.809, 5.765, -8.657], [-1.91, 3.819, -7.575], [1.923, 7.739, -7.48], [-1.954, 7.66, -7.468], [1.916, 3.932, -7.48], [-5.75, 3.796, -7.416], [-0.009, 7.695, -6.126], [-3.803, 3.83, -6.127], [-3.866, 7.693, -6.11], [-7.699, 3.843, -6.106], [-0.018, 3.869, -6.142], [0.0, 9.616, -4.76], [-3.846, 5.77, -4.76], [-3.846, 9.616, -4.76], [0.0, 1.923, -4.76], [0.0, 5.77, -4.76], [1.923, 5.77, -3.4], [-1.923, 1.923, -3.4], [-1.923, 5.77, -3.4], [-1.923, 9.616, -3.4], [-5.77, 5.77, -3.4], [1.923, 7.693, -2.04], [-1.923, 3.846, -2.04], [-1.923, 7.693, -2.04], [-5.77, 3.846, -2.04], [-5.77, 7.693, -2.04], [-3.846, 7.693, -0.68], [-7.693, 3.846, -0.68], [0.0, 3.846, -0.68], [0.0, 7.693, -0.68], [-3.846, 3.846, -0.68], [-3.846, 9.616, 0.68], [0.0, 1.923, 0.68], [0.0, 5.77, 0.68], [0.0, 9.616, 0.68], [-3.846, 5.77, 0.68], [-1.923, 5.77, 2.04], [-1.923, 9.616, 2.04], [-5.77, 5.77, 2.04], [1.923, 5.77, 2.04], [-1.923, 1.923, 2.04], [-1.923, 7.693, 3.4], [-5.77, 3.846, 3.4], [-5.77, 7.693, 3.4], [1.923, 7.693, 3.4], [-1.923, 3.846, 3.4], [0.0, 3.846, 4.76], [0.0, 7.693, 4.76], [-3.846, 3.846, 4.76], [-3.846, 7.693, 4.76], [-3.846, 11.539, 4.76], [0.0, 5.765, 6.14], [0.013, 9.594, 6.131], [-3.839, 5.774, 6.1], [-3.837, 9.616, 6.108], [-0.028, 1.946, 6.133], [-5.764, 5.85, 7.431], [-1.921, 9.536, 7.465], [1.953, 5.81, 7.482], [-1.945, 5.713, 7.493], [-1.938, 1.954, 7.55], [-5.73, 3.86, 8.629], [-1.996, 7.597, 8.873], [-5.725, 7.765, 8.853], [1.953, 7.707, 8.892], [-2.021, 3.857, 8.967], [-7.525, 3.852, 10.072], [0.032, 3.9, 10.169], [-0.042, 7.664, 10.171], [-4.064, 4.012, 10.262], [-3.882, 7.461, 10.37], [0.758, 1.968, 11.289], [-0.561, 9.61, 11.36], [-3.07, 9.663, 11.458], [0.009, 5.791, 11.59], [-4.598, 5.676, 11.863], [2.336, 5.611, 12.674], [-3.021, 4.17, 12.847], [-1.026, 1.359, 12.833], [-3.303, 7.175, 12.904], [-3.311, 1.884, 13.348], [-1.407, 5.72, 13.364], [-3.679, 10.998, 13.535], [-5.549, 7.317, 13.646], [-5.652, 4.92, 13.818], [0.159, 7.322, 14.051], [-1.749, 9.76, 14.14], [0.029, 4.167, 14.324], [0.052, 1.853, 14.878], [-2.098, 7.59, 14.88], [1.872, 5.726, 14.937], [-3.964, 3.706, 14.983], [-2.345, 1.977, 15.482], [-4.36, 7.756, 15.51], [-2.545, 5.42, 15.631], [3.249, 7.401, 15.728], [-1.085, 3.702, 16.397], [-3.063, 9.428, 16.443], [0.836, 7.557, 16.36], [-5.018, 5.638, 16.246], [0.726, 5.248, 16.934], [-5.091, 3.264, 16.907], [-1.28, 8.094, 17.126], [0.653, 2.354, 17.192], [-1.373, 5.82, 17.778], [-7.122, 3.9, 17.784], [-3.276, 1.989, 17.734], [-5.185, 7.744, 17.777], [2.001, 7.855, 18.364], [-3.759, 5.924, 18.295], [-1.956, 3.68, 18.591], [-3.906, 9.488, 18.701], [-0.521, 1.853, 19.227], [-2.473, 7.66, 19.179], [1.402, 5.724, 19.209], [-4.37, 3.816, 19.136], [1.344, 3.42, 19.8], [-0.641, 9.214, 19.777], [-0.703, 6.313, 20.043], [-6.416, 4.385, 20.019], [-0.765, 3.982, 20.589], [-2.659, 9.736, 20.768], [1.102, 7.862, 20.549], [-4.578, 5.908, 20.588]]}}], "notes_on_the_results": {"notes": ["the search could add or remove atoms at the chemical potentials given, as if from a reservoir, and the interface energy includes what that gained; had the two crystals been their only source, with pure elements left over, the same cells would give 1.13 J/m², or less if those elements reacted in turn"]}, "run_times": ["structure search with the learned potential PET-MAD, 4 runs (136 to 202 atoms): 1,054 to 1,552 s each on 16 vCPUs (AMD EPYC).", "r²SCAN relaxation in our DFT code, 2 runs (159 to 201 atoms): 695 to 2,765 s each on 16 vCPUs (AMD EPYC).", "r²SCAN single point in our DFT code (201 atoms): 3,484 s on 60 vCPUs (AMD EPYC).", "r²SCAN relaxation in our DFT code (202 atoms): 1,092 s on 60 vCPUs (Intel Xeon).", "r²SCAN single point in our DFT code, 2 runs (159 to 202 atoms): 579 to 591 s each on 60 vCPUs (AMD EPYC, Intel Xeon)."]}